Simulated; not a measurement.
{"material": "amorphous SiO₂/largely crystalline HfO₂ with an oxide layer of 50% Li and 50% Mg", "family": "dipole layers between amorphous silica and largely crystalline hafnia", "design": {"dopant": "Li", "codopant": "Mg", "share": 50}, "added_cations_1e14_per_cm2": {"Li": 3.63, "Mg": 3.63}, "method": "Learned potentials made this structure. NEP89 quenched the two films, and PET-MAD relaxed them, and then, with every mass set to 25 u, melted the middle of the stack at 5000 K, held it at 3200 K for 4.5 ps, cooled it to 1400 K in 9 ps and then to 100 K, and relaxed it. r²SCAN at 500 eV (PAW, Γ point, dipole correction) then relaxed it for up to 12 steps, towards 0.12 eV/Å. Atoms tagged 0 stayed where the potentials put them, and those tagged 2 moved as one body. The undoped stacks' and crystalline oxides' values were calculated beforehand in the DFT code, with the same PAW files. A threshold shift is the vacuum step of a blank, which is the same stack with a layer of HfO₂, less this stack's.", "check_against_measurements": "This method missed its check: for six elements, differences between mean shifts were 0.32 V off, where 0.25 was allowed and predicting no change gives 0.44. That supports a large change's direction, and not its size. The other quantities are unchecked. No measured shift was compared for Li.", "limits": "There is no silicon channel, gate metal or fixed charge, and the layer was put at the interface by hand. The potentials have no explicit long-range electrostatics. PET-MAD's energies favour large dipoles more than r²SCAN's do, so it probably exaggerates differences between layers. The slab's free faces can set its gap. The melt's height is fixed by an assumed volume for each oxide, which the added thickness mostly repeats.", "note": "This is one small glass. Its step scatters from glass to glass by 0.6 to 1.2 V, depending on the layer, so only the mean of many is a prediction. A state's shares are as the DFT code divides it among the atoms, and another division would give other shares.", "zero_of_the_shifts": "The blank only adds HfO₂ to HfO₂, which should shift nothing, yet its vacuum step lies 0.26 ± 0.05 V from that of the stack with no layer, for an unknown cause. So the zero of these shifts is unsure by about that much, and those from the blank were mostly more negative than the measured ones.", "threshold_shift_of_all_cells_V": {"mean": -0.678, "standard_error": 0.085, "cells": 128, "mean_from_the_stack_with_no_layer": -0.414}, "r2SCAN": {"vacuum_step_hafnia_less_silica_eV": -0.555, "slab_gap_eV": 4.526, "highest_filled_state_shares": {"O": 0.95, "Si": 0.0, "Hf": 0.04, "Mg": 0.0, "Li": 0.0}, "lowest_empty_state_shares": {"O": 0.49, "Si": 0.04, "Hf": 0.43, "Mg": 0.03, "Li": 0.01}, "threshold_shift_V": -0.59, "largest_force_left_eV_per_angstrom": 0.642, "dopants": {"Li": {"effective_coordination_number": 3.16, "oxygen_bond_angstrom": 2.031, "share_of_its_oxygens_on_Si": 0.54, "share_of_its_oxygens_on_Hf": 0.54}, "Mg": {"effective_coordination_number": 4.25, "oxygen_bond_angstrom": 2.032, "share_of_its_oxygens_on_Si": 0.27, "share_of_its_oxygens_on_Hf": 0.73}}, "Si_O_Si_bridges": 43, "oxygens_on_one_Si": 10, "O_O_bonds": 0}, "structure_from_the_learned_potentials": {"cell_angstrom": [10.5, 10.5, 27.0], "elements": "O O O O O O O O O Si O O Si Si O Si Si Si O O O O O O O Si O O O O O Si O O O O O O O O O O Si Si Si O Si O O O Si O O O Si Si O O Si Si Si O Si O Si Si O O Si O Si Si O Hf O O Hf Hf Hf O O Hf Hf O O O O Hf O O O O Hf Hf Hf Hf Hf O O O O Hf Hf O O O Hf O Hf O O O Hf Hf O O Hf O O Hf O Hf O O O Hf Hf O O O O O O Hf O O O O O O O O O O Mg O O Mg Li O Li Li Li Mg Mg O O O", "tags": "01101110110101000101001000100111001000011100110111111101000100000100111121112212122111121122111111222112222212221121222222121221111122122212111111111111111111", "positions_angstrom": [[2.528, 2.356, 7.558], [3.332, 9.644, 9.373], [8.808, 10.266, 10.412], [9.384, 2.866, 5.286], [3.36, 8.306, 17.946], [1.193, 2.537, 12.79], [8.613, 8.713, 12.475], [5.701, 1.542, 7.944], [5.819, 2.67, 12.7], [2.221, 8.435, 9.53], [9.777, 0.232, 5.555], [2.385, 7.246, 10.593], [1.121, 2.605, 8.332], [7.69, 9.508, 11.327], [4.651, 5.591, 5.016], [5.046, 5.304, 8.17], [5.757, 1.38, 6.331], [9.874, 9.36, 9.564], [10.267, 6.33, 7.371], [10.194, 1.051, 15.034], [6.161, 8.542, 7.673], [0.676, 4.146, 8.176], [4.311, 9.748, 11.57], [8.3, 8.687, 6.004], [2.06, 7.514, 8.156], [2.782, 2.344, 5.94], [2.44, 4.176, 11.161], [6.246, 7.569, 5.23], [6.214, 5.723, 7.138], [9.764, 7.89, 10.349], [0.965, 9.507, 9.668], [8.124, 5.573, 10.556], [2.756, 3.814, 5.252], [6.211, 10.37, 5.856], [7.129, 4.53, 11.308], [10.495, 1.789, 7.491], [9.468, 9.701, 8.01], [2.093, 6.323, 5.847], [4.251, 1.66, 5.718], [4.472, 1.549, 10.032], [1.044, 2.353, 9.905], [6.657, 8.71, 10.308], [6.706, 8.83, 6.176], [8.045, 3.649, 5.872], [3.631, 0.277, 10.54], [6.932, 2.237, 10.24], [3.29, 5.213, 5.834], [7.421, 6.526, 9.439], [2.544, 1.118, 11.376], [4.945, 6.676, 9.095], [1.869, 2.633, 11.323], [5.359, 3.964, 9.032], [7.303, 1.122, 14.825], [8.73, 6.219, 11.93], [1.117, 7.121, 6.885], [7.086, 2.907, 11.725], [1.428, 1.684, 5.291], [7.371, 4.934, 5.044], [9.78, 4.975, 8.137], [4.948, 7.228, 14.376], [6.162, 5.963, 5.533], [6.855, 2.518, 5.896], [9.676, 9.382, 6.439], [8.59, 4.231, 7.312], [10.389, 1.69, 5.859], [6.286, 7.672, 9.095], [3.717, 4.89, 7.365], [0.492, 8.458, 6.194], [5.258, 9.897, 12.834], [9.368, 4.99, 9.696], [5.625, 2.368, 9.304], [9.706, 7.544, 11.989], [3.389, 9.308, 21.984], [1.384, 2.368, 14.735], [8.688, 3.357, 16.815], [4.874, 5.494, 16.471], [1.64, 2.908, 21.554], [1.641, 8.157, 21.552], [8.572, 7.404, 17.766], [6.892, 6.868, 21.92], [10.329, 5.66, 18.322], [3.389, 5.493, 20.453], [5.14, 8.156, 21.552], [7.316, 3.864, 14.53], [8.637, 6.082, 16.202], [3.486, 2.977, 17.974], [6.938, 0.769, 18.291], [10.394, 0.243, 20.453], [10.434, 0.71, 18.075], [5.542, 8.418, 13.41], [10.388, 4.058, 21.977], [5.139, 9.623, 20.164], [1.835, 1.745, 17.937], [3.131, 4.503, 16.659], [5.005, 7.054, 17.84], [8.761, 2.467, 14.394], [6.829, 4.869, 16.213], [6.206, 6.22, 14.551], [10.391, 6.869, 21.92], [3.391, 1.618, 21.926], [1.641, 4.372, 20.162], [5.163, 1.67, 17.86], [3.406, 9.628, 16.482], [8.642, 9.627, 20.16], [1.642, 1.646, 19.972], [8.643, 6.898, 19.966], [8.64, 2.906, 21.547], [10.391, 9.31, 21.978], [10.172, 4.732, 16.561], [6.887, 4.056, 21.973], [5.137, 1.644, 19.966], [6.891, 1.617, 21.917], [0.012, 9.848, 16.441], [5.553, 2.042, 14.612], [5.14, 6.895, 19.968], [8.479, 2.489, 12.428], [5.138, 2.907, 21.547], [8.64, 4.375, 20.159], [8.646, 1.647, 19.964], [10.39, 5.492, 20.452], [1.643, 6.894, 19.969], [6.89, 0.24, 20.451], [1.201, 3.288, 16.829], [3.39, 4.059, 21.98], [4.593, 8.039, 15.777], [6.889, 5.492, 20.452], [3.39, 0.241, 20.458], [8.682, 9.183, 16.145], [6.71, 8.205, 17.794], [2.009, 0.762, 16.17], [3.29, 5.719, 18.357], [5.823, 3.018, 16.514], [1.643, 9.621, 20.16], [8.642, 8.159, 21.548], [6.871, 5.668, 18.207], [3.39, 6.867, 21.924], [10.39, 1.617, 21.924], [5.138, 4.373, 20.158], [3.4, 0.415, 18.321], [6.891, 9.308, 21.977], [10.434, 8.308, 17.808], [1.633, 8.813, 15.65], [10.387, 3.77, 14.692], [4.609, 0.42, 13.868], [1.586, 7.076, 18.002], [3.501, 6.675, 13.745], [6.74, 10.399, 12.278], [1.666, 7.173, 14.585], [2.069, 5.37, 9.568], [1.575, 5.831, 16.108], [8.046, 9.76, 14.391], [7.315, 5.389, 13.282], [6.916, 9.873, 16.893], [2.656, 6.018, 12.045], [8.616, 1.796, 18.01], [0.492, 7.282, 12.907], [3.286, 3.155, 15.035], [5.007, 0.428, 16.327]]}, "structure_after_r2SCAN": {"cell_angstrom": [10.5, 10.5, 27.0], "elements": "O O O O O O O O O Si O O Si Si O Si Si Si O O O O O O O Si O O O O O Si O O O O O O O O O O Si Si Si O Si O O O Si O O O Si Si O O Si Si Si O Si O Si Si O O Si O Si Si O Hf O O Hf Hf Hf O O Hf Hf O O O O Hf O O O O Hf Hf Hf Hf Hf O O O O Hf Hf O O O Hf O Hf O O O Hf Hf O O Hf O O Hf O Hf O O O Hf Hf O O O O O O Hf O O O O O O O O O O Mg O O Mg Li O Li Li Li Mg Mg O O O", "tags": "01101110110101000101001000100111001000011100110111111101000100000100111121112212122111121122111111222112222212221121222222121221111122122212111111111111111111", "positions_angstrom": [[2.528, 2.356, 7.558], [3.152, 9.804, 9.353], [8.715, 10.255, 10.411], [9.384, 2.866, 5.286], [2.847, 8.801, 17.737], [0.821, 2.65, 12.669], [8.567, 8.664, 12.426], [5.701, 1.542, 7.944], [5.382, 2.884, 12.556], [2.149, 8.507, 9.525], [9.777, 0.232, 5.555], [2.381, 7.349, 10.598], [1.121, 2.605, 8.332], [7.617, 9.508, 11.365], [4.651, 5.591, 5.016], [5.046, 5.304, 8.17], [5.757, 1.38, 6.331], [9.777, 9.35, 9.567], [10.267, 6.33, 7.371], [9.64, 1.458, 14.946], [6.161, 8.542, 7.673], [0.676, 4.146, 8.176], [4.636, 10.308, 11.195], [8.3, 8.687, 6.004], [2.06, 7.514, 8.156], [2.782, 2.344, 5.94], [2.219, 4.287, 11.166], [6.246, 7.569, 5.23], [6.214, 5.723, 7.138], [9.65, 7.84, 10.251], [0.855, 9.506, 9.746], [8.006, 5.547, 10.466], [2.756, 3.814, 5.252], [6.211, 10.37, 5.856], [6.892, 4.58, 11.136], [10.495, 1.789, 7.491], [9.468, 9.701, 8.01], [2.093, 6.323, 5.847], [4.251, 1.66, 5.718], [3.962, 1.925, 9.672], [1.002, 2.298, 9.882], [6.594, 8.684, 10.359], [6.706, 8.83, 6.176], [8.045, 3.649, 5.872], [3.47, 0.553, 10.404], [6.59, 2.116, 10.334], [3.29, 5.213, 5.834], [7.391, 6.549, 9.348], [2.491, 1.251, 11.5], [4.906, 6.683, 9.082], [1.708, 2.727, 11.319], [5.416, 3.997, 8.988], [6.826, 1.559, 14.93], [8.554, 6.192, 11.859], [1.117, 7.121, 6.885], [6.74, 3.011, 11.697], [1.428, 1.684, 5.291], [7.371, 4.934, 5.044], [9.78, 4.975, 8.137], [4.474, 7.599, 14.237], [6.162, 5.963, 5.533], [6.855, 2.518, 5.896], [9.676, 9.382, 6.439], [8.59, 4.231, 7.312], [10.389, 1.69, 5.859], [6.242, 7.69, 9.101], [3.717, 4.89, 7.365], [0.492, 8.458, 6.194], [5.145, 10.162, 12.69], [9.294, 4.963, 9.678], [5.44, 2.4, 9.25], [9.555, 7.484, 11.871], [2.826, 9.862, 21.808], [0.881, 2.771, 14.606], [8.185, 3.811, 16.574], [4.347, 6.002, 16.303], [1.077, 3.462, 21.378], [1.078, 8.711, 21.375], [8.039, 7.886, 17.569], [6.329, 7.421, 21.744], [9.755, 6.146, 18.141], [2.826, 6.047, 20.277], [4.578, 8.71, 21.376], [6.68, 4.228, 14.36], [8.124, 6.542, 16.01], [2.932, 3.472, 17.826], [6.372, 1.269, 18.108], [9.831, 0.797, 20.277], [9.891, 1.191, 17.92], [4.975, 8.617, 13.08], [9.825, 4.612, 21.801], [4.576, 10.177, 19.988], [1.289, 2.224, 17.777], [2.622, 4.978, 16.513], [4.503, 7.561, 17.663], [8.259, 2.933, 14.462], [6.302, 5.339, 16.03], [5.774, 6.644, 14.424], [9.828, 7.423, 21.744], [2.829, 2.172, 21.75], [1.078, 4.926, 19.986], [4.6, 2.178, 17.705], [2.889, 10.098, 16.271], [8.08, 10.181, 19.984], [1.08, 2.199, 19.796], [8.081, 7.452, 19.79], [8.077, 3.46, 21.371], [9.828, 9.864, 21.802], [9.687, 5.252, 16.378], [6.325, 4.61, 21.797], [4.574, 2.198, 19.79], [6.329, 2.171, 21.741], [-0.491, 10.286, 16.316], [5.092, 2.41, 14.509], [4.577, 7.449, 19.792], [8.086, 2.661, 12.496], [4.576, 3.46, 21.371], [8.077, 4.929, 19.983], [8.083, 2.201, 19.788], [9.827, 6.046, 20.276], [1.08, 7.448, 19.792], [6.328, 0.794, 20.275], [0.662, 3.775, 16.706], [2.828, 4.613, 21.803], [4.129, 8.55, 15.552], [6.326, 6.046, 20.276], [2.828, 0.795, 20.281], [8.197, 9.617, 15.995], [6.18, 8.719, 17.582], [1.473, 1.216, 16.005], [2.74, 6.231, 18.176], [5.27, 3.525, 16.393], [1.08, 10.175, 19.984], [8.079, 8.713, 21.372], [6.344, 6.198, 18.018], [2.827, 7.421, 21.748], [9.828, 2.171, 21.747], [4.575, 4.927, 19.981], [2.853, 0.911, 18.149], [6.328, 9.862, 21.801], [9.927, 8.766, 17.665], [1.135, 9.265, 15.45], [9.925, 4.201, 14.505], [4.437, 0.642, 13.712], [1.085, 7.562, 17.836], [3.059, 6.914, 13.747], [6.787, 10.393, 12.454], [1.297, 7.572, 14.475], [2.296, 5.546, 9.59], [1.042, 6.299, 15.977], [7.748, 10.454, 14.296], [6.751, 5.686, 13.088], [6.427, 10.41, 16.648], [2.156, 6.172, 12.11], [8.068, 2.269, 17.828], [0.385, 7.187, 12.716], [2.738, 3.611, 14.894], [4.381, 1.007, 16.119]]}, "run_times": ["melt and quench of 2 cells with the learned potential PET-MAD, 64 runs (158 atoms): 2,810 to 4,881 s each on 4 vCPUs (AMD EPYC, Intel Xeon).", "r²SCAN relaxation, 128 runs (158 atoms): 86 to 916 s each on 16 vCPUs (AMD EPYC, Intel Xeon).", "HSE06 single point, 4 runs (158 atoms): 367 to 1,049 s each on 16 vCPUs (AMD EPYC, Intel Xeon)."]}